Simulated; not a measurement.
{"formula": "Al2(CN2)3", "space_group": "R-3c", "property": "Seebeck coefficient against doping and temperature", "of": {"carriers": "holes"}, "method": {"name": "Boltzmann equation at a constant relaxation time, on r²SCAN's bands with spin–orbit coupling", "program": "The DFT code and BoltzTraP2 26.3.1", "known_error": "In our only tests with gaps over 1 eV in r²SCAN, on three oxides and TiCoSb, whose gaps reach 2.2 eV, it fell short of all 14 measured coefficients, typically by a third. Our checks add no k-points between the lines that a note describes, so a value can occasionally be off by several times what they show, above all where many bands cross near an edge, as in a supercell."}, "notes": ["Each mass is that of one parabolic band with as many holes and the same conductivity or Seebeck coefficient.", "The values without an axis are for grains of all orientations side by side.", "While one sign of carrier conducts, the coefficient depends on how the relaxation time changes with energy, and not on its length. The second set of values has scattering in proportion to the density of states, which in doped crystals missed measurements by more, nearly always falling short, and sometimes had the wrong sign.", "Doping only moves the Fermi level in the static crystal's bands, which is crude at 10²¹ per cm³. Phonon drag and polarons are left out, and whether the crystal can be so doped or so heated isn't calculated.", "The remaining notes are on the crystal's structure and ground state.", "The gap in r²SCAN is typically 20 to 30% too narrow, by our tests."], "caution": "Some of these results are doubtful; see the notes after them.", "values": {"net_doping_per_cm3": [1e+18, 1e+19, 1e+20, 1e+21], "seebeck_coefficient_microvolt_per_K": {"300 K": [710, 512, 316, 140], "600 K": [792, 594, 396, 202], "900 K": [829, 631, 433, 235]}, "seebeck_coefficient_with_scattering_by_density_of_states_microvolt_per_K": {"300 K": [663, 465, 273, 112], "600 K": [756, 558, 361, 172], "900 K": [797, 598, 400, 205]}, "seebeck_coefficient_by_axis_microvolt_per_K": {"a": {"300 K": [713, 515, 320, 146], "600 K": [798, 599, 401, 207], "900 K": [833, 635, 436, 238]}, "c": {"300 K": [697, 499, 302, 114], "600 K": [768, 569, 371, 178], "900 K": [809, 611, 413, 218]}}, "conductivity_over_relaxation_time_1e18_per_ohm_m_s": {"300 K": [0.014, 0.14, 1.4, 14], "600 K": [0.014, 0.14, 1.3, 13], "900 K": [0.013, 0.13, 1.3, 13]}, "conductivity_over_relaxation_time_by_axis_1e18_per_ohm_m_s": {"a": {"300 K": [0.016, 0.16, 1.6, 16], "600 K": [0.017, 0.17, 1.7, 17], "900 K": [0.016, 0.16, 1.6, 16]}, "c": {"300 K": [0.0088, 0.087, 0.87, 7.8], "600 K": [0.0072, 0.072, 0.71, 6.6], "900 K": [0.0061, 0.061, 0.61, 5.7]}}, "fermi_level_below_the_valence_band_top_eV": {"300 K": [-0.15, -0.09, -0.03, 0.06], "600 K": [-0.35, -0.23, -0.11, 0.03], "900 K": [-0.57, -0.39, -0.21, -0.02]}, "conductivity_mass_in_electron_masses": {"300 K": [2.0, 2.0, 2.1, 2.1], "600 K": [2.1, 2.1, 2.1, 2.1], "900 K": [2.2, 2.2, 2.2, 2.3]}, "seebeck_mass_in_electron_masses": {"300 K": [5.3, 5.3, 5.4, 5.5], "600 K": [5.1, 5.1, 5.0, 4.9], "900 K": [4.5, 4.5, 4.5, 4.3]}, "highest_power_factor_over_relaxation_time_1e10_W_per_m_K2_s": {"300 K": 26, "600 K": 55, "900 K": 69}, "doping_at_that_power_factor_per_cm3": {"300 K": 1e+21, "600 K": 1e+21, "900 K": 1e+21}, "seebeck_coefficient_at_that_power_factor_microvolt_per_K": {"300 K": 140, "600 K": 202, "900 K": 235}, "gap_of_these_bands_eV": 3.41}, "structure": {"cell": {"a": 5.429, "c": 27.472}, "sites": [["Al", "12c", 0, 0, 0.1652], ["C", "18e", 0.3137, 0, 0.25], ["N", "36f", 0.001, 0.3874, 0.54]], "relaxed_in": "r²SCAN", "starting_structure": "a calculated one from the Alexandria database"}, "ground_state": {"method": "r²SCAN", "program": "dft", "energy_above_hull_meV_per_atom": 70, "magnetic_order": "none"}, "notes_on_the_results": {"notes": ["The bands have a gap of 3.41 eV, against a gap of 3.41 eV without spin–orbit coupling.", "Within 0.3 eV of their top, the valence bands have maxima at a point near k = (0.08, 0.08, 0) (6 valleys), at Γ (one valley, 0.04 eV lower) and at the zone-boundary point k = (0, 0, 1.5) (one valley, shared by 2 bands, 0.09 eV lower). Here k is in the reciprocal axes of the conventional cell. Valleys with a barrier of under 15 meV between them count as one. Where two bands cross, the interpolation can make the crossing look like a valley.", "The sums count the calculated bands' states within 1.2 eV of the band edges, with BoltzTraP2's limit on the Fermi function's argument (fd._FD_XMAX) set to 60. For the second set, our script finds the mean squared velocity at each energy in bins of 0.005 meV, on up to eight randomly shifted k-meshes.", "BoltzTraP2 interpolated the bands from 390 k-points that symmetry leaves distinct, and misses further points near the edges by about 2 meV. The crystal's lattice planes lie up to 9.2 Å apart, so each k-point near a band edge was put on a line of 16 across the zone, at right angles to those planes. As a check, the sums were repeated with lines of half as many, and with a Fourier series that is smoother from one line to the next, each time with other random shifts. That changes the given tables of Seebeck coefficients and conductivities by 3% or less, with a coefficient's size taken as at least 86 μV/K and at most 500.", "The highest power factor is sought among the dopings of 10¹⁷ to 10²¹ per cm³ that give the coefficient the carriers' own sign, and leave the Fermi level within 0.5 eV of the gap. At 300, 600 and 900 K it is still rising at one of those limits."]}, "run_times": {"this_property": ["r²SCAN+SOC single point with band energies, 3 runs (22 atoms, 49 k-points): from 11 s (bands at 28 k-points) to 25 s (bands at 91 k-points) on 16 vCPUs (AMD EPYC), summing to 51 s.", "r²SCAN+SOC single point with band energies, 2 runs (22 atoms, 49 k-points, bands at 127 k-points): 26 to 33 s each on 16 vCPUs (Intel Xeon).", "BoltzTraP2, band interpolation and Boltzmann transport, 3 runs (22 atoms, 8 bands): from 13 s (390 irreducible k-points) to 19 s (270 irreducible k-points) on 4 vCPUs (AMD EPYC), summing to 48 s.", "BoltzTraP2, band interpolation and search for valleys (22 atoms, 8 bands, 142 irreducible k-points): 2 s on 4 vCPUs (AMD EPYC).", "Together these used 33 vCPU-minutes."]}}